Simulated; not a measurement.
{"material": "Ir(001) on HfO₂(210) (polar orthorhombic hafnia structure)", "family": "metal films on oxides and halides", "design": {"metal": "Ir(001)", "substrate": "o-HfO2(210)"}, "interface": "Ir(001) on HfO₂(210) (polar orthorhombic hafnia structure)", "metal_structure": "fcc", "model": "A clean film on a clean face, at 0 K. It is strained to a common cell with at least six of its atoms to a layer, and never to a smaller one or a multiple of that, even where the two lattices match, so it usually meets the face at many different sites. The work of adhesion is the work to part them, or twice the metal's surface energy if that is less. The contact angle follows from it by the Young–Dupré equation.", "method": "r²SCAN+rVV10 with PAW at 450 eV, in the DFT code. The learned potential PET-MAD searched for the face's reconstruction and the film's placing, and DFT relaxed the lowest that it found, with the ceramic's lower half held and the film's outer layers rigid. There is no dipole correction. Each material's crystal and surface energy, and an insulator's band edges, were calculated once beforehand, and aren't among this design's timed runs.", "check_against_measurements": {"summary": "The work of adhesion was compared with published wetting, mostly read at second hand (Harding 1970, Ogino 1973, Li 1992, Gladkikh 2015, and others). Nearly all is of liquid drops, whose works were divided by 0.78, the median ratio of the liquids' measured tensions to the calculated surface energies. On 46 pairs, changes were 0.73 J/m² off, against 0.84 for predicting none, but changes of substrate alone were no better than predicting none, and Fe, Co and Ni on silica came out about 1 J/m² too low. So the least change is supported only for a change of metal. A single contact angle, fitted to all pairs, does better, at 0.60. Pairs that reacted in the laboratory were left out, though some are allowed here, such as Ti on MgO. The angle was not scored, and the height and the barrier are unchecked. Three pairs that were found later, on Y₂O₃ and BaTiO₃, were missed by 0.4 to 0.6 J/m², and leave those figures nearly as they are. Only 16 of the listed crystals were compared, so the rest are unchecked, as are films of Sb, Bi and compounds.", "properties": {"work of adhesion": {"bar": "missed, with an error in a change of 0.73 J/m² where at most 0.45 was allowed, and 73% of signs right where 80% were needed", "least_change_taken_as_resolved": "0.8 J/m²"}}, "failed": {"a work of adhesion's change between two substrates": "an error in a change of 0.68 J/m², against a bar of 0.45 and 0.60 for predicting no change"}}, "caution": "Some of these results are doubtful; see the notes after them.", "work_of_adhesion_J_per_m2": 2.05, "work_to_part_J_per_m2": 2.05, "work_to_part_before_sides_relax_J_per_m2": 2.81, "work_to_part_by_PET_MAD_J_per_m2": 1.53, "given_back_as_sides_relax_J_per_m2": {"film": 0.06, "ceramic": 0.7}, "contact_angle_degrees": 115, "metal_surface_energy_J_per_m2": 3.55, "ceramic_surface_energy_mean_of_both_faces_J_per_m2": 1.91, "first_layer_above_highest_ceramic_atom_angstrom": 2.08, "first_layer_to_nearest_ceramic_atom": {"Ir–O": {"least_angstrom": 1.99, "mean_angstrom": 2.82, "film_atoms": 8, "film_atoms_near_the_least": 4, "near_means_within_angstrom": 0.35}, "Ir–Hf": {"least_angstrom": 2.76, "mean_angstrom": 3.12, "film_atoms": 8, "film_atoms_near_the_least": 6, "near_means_within_angstrom": 0.35}}, "in_the_top_angstrom_of_a_cell_of_the_bare_face": "4 O and 2 Hf", "area_angstrom2": 57.1, "film_principal_strains": [0.0435, -0.0697], "angle_as_laid_between_film_shortest_in_plane_bond_and_face_shortest_repeat_degrees": 0.0, "k_mesh": [5, 2, 1], "electron_barrier_with_HSE06_edges_eV": 3.26, "ceramic_HSE06_gap_on_its_mesh_eV": 6.14, "barrier_range_over_the_middle_atoms_eV": 1.02, "barrier_definition": "The bulk's HSE06 conduction edge, lined up on the electrostatic potential at the slab's middle atoms, less the slab's r²SCAN+rVV10 Fermi level. The range is the span of those atoms' line-ups. That span is between single sites of a thin, relaxed slab, and isn't the mean's error. In 173 test designs the innermost atoms alone moved the mean by at most about 0.25 eV.", "bulk_HSE06_and_r2SCAN_edges_seconds_on_16_CPUs": 103, "crystals": ["HfO₂ is indexed in Pca21, with a = 5.230 Å, b = 5.018 Å, c = 5.045 Å, as DFT relaxed it. It started from the Materials Project's entry mp-685097, which PET-MAD relaxed first."], "structure_relaxed_by_PET_MAD": {"cell_angstrom": [[0.0, 5.045, 0.0], [-11.317, 0.0, 0.0], [0.0, 0.0, 27.652]], "elements": ["O", "Hf", "Hf", "O", "O", "O", "O", "O", "O", "Hf", "Hf", "O", "O", "Hf", "Hf", "O", "O", "O", "O", "O", "O", "Hf", "Hf", "O", "O", "Hf", "Hf", "O", "O", "O", "O", "O", "O", "Hf", "Hf", "O", "O", "Hf", "Hf", "O", "O", "O", "O", "O", "O", "Hf", "Hf", "O", "Ir", "Ir", "Ir", "Ir", "Ir", "Ir", "Ir", "Ir", "Ir", "Ir", "Ir", "Ir", "Ir", "Ir", "Ir", "Ir", "Ir", "Ir", "Ir", "Ir", "Ir", "Ir", "Ir", "Ir", "Ir", "Ir", "Ir", "Ir", "Ir", "Ir", "Ir", "Ir"], "positions_angstrom": [[-1.118, 0.884, 5.508], [-11.105, 2.067, 6.302], [-5.376, 0.134, 6.146], [-6.917, 1.157, 5.5], [-3.79, 1.349, 6.277], [-3.675, 3.916, 6.505], [-9.489, 0.938, 6.467], [-9.478, 3.449, 6.583], [-6.132, 3.438, 6.861], [-7.842, 2.287, 6.874], [-2.191, 0.112, 7.008], [-0.951, 3.43, 7.223], [-5.636, 0.897, 7.959], [-4.301, 2.605, 7.928], [-9.731, 4.888, 8.193], [-0.27, 0.979, 8.012], [-8.145, 1.214, 8.583], [-8.065, 3.75, 8.79], [-2.804, 1.268, 8.686], [-2.764, 3.77, 8.994], [-10.512, 3.242, 9.258], [-1.077, 2.526, 9.221], [-6.578, 0.004, 9.523], [-5.469, 3.215, 9.529], [-9.964, 0.695, 10.24], [-8.826, 2.465, 10.303], [-2.982, 0.031, 10.564], [-4.853, 0.786, 10.529], [-1.299, 1.244, 10.801], [-1.226, 3.785, 11.135], [-7.31, 1.219, 11.047], [-7.192, 3.733, 11.302], [-3.775, 3.512, 11.774], [-5.535, 2.448, 11.605], [-10.977, -0.04, 11.831], [-9.859, 3.234, 11.874], [-3.083, 0.892, 12.578], [-1.839, 2.528, 12.67], [-7.422, 4.917, 12.914], [-9.249, 0.739, 12.921], [-5.799, 1.054, 13.141], [-5.817, 3.595, 13.574], [-0.386, 1.252, 13.196], [-0.293, 3.709, 13.777], [-8.382, 3.514, 14.072], [-10.042, 2.398, 13.824], [-4.246, 4.818, 13.774], [-2.934, 3.302, 14.15], [-10.03, 1.108, 16.413], [-7.195, 1.011, 16.371], [-4.35, 0.944, 16.394], [-12.85, 1.016, 16.382], [-8.505, 3.518, 16.101], [-5.821, 3.575, 16.043], [-2.9, 3.541, 16.142], [-11.519, 3.592, 16.02], [-11.461, 2.31, 18.296], [-8.584, 2.292, 18.338], [-5.745, 2.289, 18.294], [-2.958, 2.287, 18.333], [-11.406, -0.225, 18.302], [-8.62, -0.235, 18.306], [-5.799, -0.239, 18.307], [-2.924, -0.234, 18.35], [-10.019, 1.034, 20.235], [-7.19, 1.034, 20.235], [-4.36, 1.034, 20.235], [-12.848, 1.034, 20.235], [-10.019, 3.556, 20.235], [-7.19, 3.556, 20.235], [-4.36, 3.556, 20.235], [-12.848, 3.556, 20.235], [-11.433, 2.295, 22.152], [-8.604, 2.295, 22.152], [-5.775, 2.295, 22.152], [-2.946, 2.295, 22.152], [-11.433, -0.228, 22.152], [-8.604, -0.228, 22.152], [-5.775, -0.228, 22.152], [-2.946, -0.228, 22.152]]}, "structure_relaxed_by_DFT": {"cell_angstrom": [[0.0, 5.045, 0.0], [-11.317, 0.0, 0.0], [0.0, 0.0, 27.652]], "elements": ["O", "Hf", "Hf", "O", "O", "O", "O", "O", "O", "Hf", "Hf", "O", "O", "Hf", "Hf", "O", "O", "O", "O", "O", "O", "Hf", "Hf", "O", "O", "Hf", "Hf", "O", "O", "O", "O", "O", "O", "Hf", "Hf", "O", "O", "Hf", "Hf", "O", "O", "O", "O", "O", "O", "Hf", "Hf", "O", "Ir", "Ir", "Ir", "Ir", "Ir", "Ir", "Ir", "Ir", "Ir", "Ir", "Ir", "Ir", "Ir", "Ir", "Ir", "Ir", "Ir", "Ir", "Ir", "Ir", "Ir", "Ir", "Ir", "Ir", "Ir", "Ir", "Ir", "Ir", "Ir", "Ir", "Ir", "Ir"], "positions_angstrom": [[-1.118, 0.884, 5.508], [-11.105, 2.067, 6.302], [-5.376, 0.134, 6.146], [-6.917, 1.157, 5.5], [-3.79, 1.349, 6.277], [-3.675, 3.916, 6.505], [-9.489, 0.938, 6.467], [-9.478, 3.449, 6.583], [-6.132, 3.438, 6.861], [-7.842, 2.287, 6.874], [-2.191, 0.112, 7.008], [-0.951, 3.43, 7.223], [-5.636, 0.897, 7.959], [-4.301, 2.605, 7.928], [-9.731, 4.888, 8.193], [-0.27, 0.979, 8.012], [-8.145, 1.214, 8.583], [-8.065, 3.75, 8.79], [-2.804, 1.268, 8.686], [-2.764, 3.77, 8.994], [-10.512, 3.242, 9.258], [-1.077, 2.526, 9.221], [-6.578, 0.004, 9.523], [-5.469, 3.215, 9.529], [-9.957, 0.688, 10.222], [-8.816, 2.462, 10.299], [-2.978, 0.034, 10.563], [-4.854, 0.776, 10.519], [-1.289, 1.236, 10.786], [-1.219, 3.781, 11.124], [-7.311, 1.221, 11.037], [-7.177, 3.745, 11.319], [-3.754, 3.485, 11.717], [-5.516, 2.458, 11.586], [-10.966, -0.051, 11.806], [-9.873, 3.205, 11.848], [-3.087, 0.913, 12.559], [-1.838, 2.541, 12.66], [-7.416, 4.919, 12.94], [-9.25, 0.708, 12.883], [-5.798, 1.082, 13.105], [-5.788, 3.633, 13.626], [-0.397, 1.229, 13.163], [-0.284, 3.678, 13.763], [-8.379, 3.456, 14.011], [-10.051, 2.346, 13.802], [-4.255, 4.918, 13.806], [-2.93, 3.4, 14.096], [-9.997, 1.082, 16.358], [-7.169, 0.983, 16.314], [-4.316, 0.953, 16.346], [-12.814, 1.012, 16.335], [-8.484, 3.514, 16.033], [-5.776, 3.505, 15.959], [-2.902, 3.473, 16.083], [-11.487, 3.593, 15.959], [-11.423, 2.284, 18.22], [-8.544, 2.265, 18.252], [-5.738, 2.264, 18.228], [-2.92, 2.255, 18.282], [-11.389, -0.245, 18.236], [-8.582, -0.255, 18.243], [-5.764, -0.265, 18.222], [-2.899, -0.258, 18.261], [-9.988, 1.006, 20.165], [-7.159, 1.006, 20.165], [-4.33, 1.006, 20.165], [-12.817, 1.006, 20.165], [-9.988, 3.528, 20.165], [-7.159, 3.528, 20.165], [-4.33, 3.528, 20.165], [-12.817, 3.528, 20.165], [-11.403, 2.267, 22.082], [-8.573, 2.267, 22.082], [-5.744, 2.267, 22.082], [-2.915, 2.267, 22.082], [-11.403, -0.255, 22.082], [-8.573, -0.255, 22.082], [-5.744, -0.255, 22.082], [-2.915, -0.255, 22.082]]}, "notes_on_the_results": {"warnings": ["The first layer's atoms have moved sideways against one another by 0.7 Å in rms, so that layer has turned or rearranged under the rest of the film, and the results are for that structure. In PET-MAD this placing takes 1.53 J/m² to part, against a median of 1.53 for all 16."]}, "run_times": ["search of a film's placings with PET-MAD (80 atoms): 101 s on 16 vCPUs (Intel Xeon).", "r²SCAN+rVV10 relaxation of a slab, 5 runs (32 to 80 atoms): 36 to 211 s each on 16 vCPUs (AMD EPYC).", "r²SCAN+rVV10 levels of a slab (80 atoms): 47 s on 16 vCPUs (AMD EPYC)."]}